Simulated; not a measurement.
{"formula": "Y2In", "space_group": "P-62m", "property": "Bader charges", "method": {"name": "r²SCAN, with Bader's analysis of the density", "program": "our DFT code", "known_error": "In our tests on over 100 crystals, our DFT code's and VASP's mean charges of an element differed by 0.01 e in the median, and by about 0.3 e at most, in perchlorates, where our DFT code's match a calculation with all the electrons."}, "notes": ["Sites are numbered by element in the order of the structure's list, and are given only where an element's atoms differ by 0.05 e or more.", "A Bader charge is not an oxidation state: in a salt it's usually smaller, and in an alloy it also counts how the atoms share the space.", "Our own script averages the atoms' charges, and gives any maximum of the density on a bond between two like atoms of a non-metal or metalloid to those atoms.", "Electrons between the atoms, as in an electride, count as an atom's unless the density has a maximum there.", "The remaining notes are on the crystal's structure and ground state.", "r²SCAN can give a metal moments that are too large, or that the real one lacks, and can choose the wrong order."], "values": {"mean_charges_e": {"Y": 1.24, "In": -2.48}, "charges_of_unlike_sites_e": {"Y1": 1.28, "Y2": 1.2, "In1": -2.7, "In2": -2.37}, "mean_basin_volumes_Å3": {"Y": 21.8, "In": 45.3}}, "structure": {"cell": {"a": 8.639, "c": 4.121}, "sites": [["Y", "3f", 0.3972, 0, 0], ["Y", "3g", 0.7335, 0, 0.5], ["In", "1a", 0, 0, 0], ["In", "2d", "1/3", "2/3", 0.5]], "relaxed_in": "r²SCAN", "starting_structure": "a calculated one from the Alexandria database"}, "ground_state": {"method": "r²SCAN", "program": "our DFT code", "energy_above_hull_meV_per_atom": 11, "magnetic_order": "ferromagnetic"}, "notes_on_the_results": {"notes": ["The remaining notes are on the crystal's structure and ground state.", "The crystal lies 11 meV per atom above another structure of this formula, a measured one (COD 1539401) in space group P6_3/mmc."]}, "run_times": {"this_property": ["Our DFT code, r²SCAN single point with Bader charges (9 atoms, 432 k-points, spin-polarised): 3.2 min on 4 vCPUs (Intel Xeon)."]}}